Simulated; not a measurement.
{"formula": "Rb2ThI5Cl", "space_group": "I4mm", "property": "refractive index and optical absorption", "method": {"name": "r²SCAN+rVV10 by independent particles, moved to HSE06's gap, without excitons, local fields, phonons or spin–orbit coupling", "program": "dft", "known_error": "In our tests on 54 crystals with direct gaps over 1.2 eV, it missed the refractive index measured below the gap by 3% on average, while Abbe numbers were about a quarter too high, and absorption near the edge was often only half the measured."}, "notes": ["If p, d or f levels of I form a band edge, spin–orbit coupling mixes them, which can brighten a weak or forbidden transition, though not one that parity forbids, and can shrink the spread between polarisations.", "The onsets share the error of HSE06's gap. In our tests on 150 semiconductors to which it gave 1 to 4 eV, HSE06 missed the measured gap by 0.3 eV on average, and was up to about 1 eV too narrow in ionic ones.", "The remaining notes are on the crystal's structure and ground state.", "The gap of a halide in r²SCAN+rVV10 is typically 25 to 35% too narrow, by our tests.", "With spin–orbit coupling a gap in r²SCAN+rVV10 is usually too narrow, so it needn't be nearer the real one than the gap without."], "caution": "Some of these results are doubtful; see the notes after them.", "structure": {"cell": {"a": 8.458, "c": 11.13}, "sites": [["Rb", "4b", 0, 0.5, 0], ["Th", "2a", 0, 0, 0.2438], ["I", "2a", 0, 0, 0.5161], ["I", "8c", 0.2435, 0.2435, 0.7549], ["Cl", "2a", 0, 0, 0.0073]], "relaxed_in": "r²SCAN+rVV10", "starting_structure": "a calculated one from the Alexandria database"}, "values": {"refractive_index_at_long_wavelengths": 1.94, "electronic_permittivity": 3.75, "refractive_index_at_589_nm": 2.01, "refractive_index_at_589_nm_by_polarisation": {"across c": 2.02, "along c": 1.99}, "birefringence_at_long_wavelengths": 0.031, "birefringence_at_589_nm": 0.037, "abbe_number": 17, "onset_of_direct_absorption_at_1_per_μm_eV": 3.94, "onset_above_band_gap_eV": 0.23, "onset_of_direct_absorption_at_10_per_μm_eV": 4.16, "direct_absorption_at_589_nm_per_μm": 0, "efficiency_of_an_ideal_solar_cell_0.5_μm_thick_by_direct_absorption_percent": 0.1}, "ground_state": {"method": "r²SCAN+rVV10", "program": "dft", "energy_above_hull_meV_per_atom": 42, "magnetic_order": "none"}, "notes_on_the_results": {"notes": ["Every transition is moved up by 0.41 eV, which makes the least direct gap 3.71 eV, as in HSE06. That is also its band gap.", "The transition across r²SCAN+rVV10's least direct gap, at Γ, is weak: its Kane energy 2|p|²/m is 0.01 eV, as a mean over polarisations (0.02 across c and 0.00 along c). That is summed over the 2 transitions within about 0.03 eV of the lowest. The first transition at that point whose mean Kane energy is 1 eV or more lies 0.24 eV higher.", "Some polarisation reaches 1 per μm at 3.92 eV, and at 4.03 eV all of them do, a spread of 0.11 eV. By axis, it is first reached at 4.03 eV across c and 3.92 eV along c.", "Up to 11 eV, the mean ε₂, smoothed by 0.1 eV, has peaks of 4.5 at 4.6 eV and 6.8 at 7.6 eV.", "Spin–orbit coupling, which is left out, narrows the least direct gap by 0.25 eV, and may move the onsets by as much."]}, "run_times": {"this_property": ["HSE06 single point with band energies (9 atoms, 16 k-points, bands at 2 k-points): 23 s on 16 vCPUs (Intel Xeon).", "r²SCAN+rVV10 single point with independent-particle optics (9 atoms, 75 k-points, 139 bands, k·p interpolation between the k-points): 39 s on 4 vCPUs (AMD EPYC).", "r²SCAN+rVV10 single point with independent-particle optics (9 atoms, 75 k-points, 1 k-point for the optics, 38 empty bands): 28 s on 4 vCPUs (AMD EPYC).", "Together these used 11 vCPU-minutes."]}}